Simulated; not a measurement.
{"what": "The passage of one In atom through monolayer h-BN with a four-atom hole (one N and its three neighbours).", "series": ["Metals through monolayer h-BN with a four-atom hole (one N and its three neighbours) (the metal changes)", "In through openings in monolayer h-BN (the opening changes)"], "method": "Plane-wave PAW DFT in our DFT code, with a smooth cutoff about 510 eV, Gaussian smearing of 0.01 eV, a dipole correction and a search for lower electronic states at each minimum and top. Structures, and every value that names no other method, are from r²SCAN+rVV10 on Γ alone, at its own lattice constant. The values of HSE06+rVV10, rev-vdW-DF2, RPBE are single points at those structures, and not their own minima or saddles. HSE06's rVV10 has our DFT code's own fitted damping. RPBE has no dispersion. The periodic cell is neutral, with one guest, and the sheet free-standing, with no substrate, metal film or field. Energies are static, with no zero-point or thermal terms, and with collinear spin and no spin–orbit coupling.", "search": "The learned potential PET-MAD-S 1.6 proposed the structures: it dropped the atom on up to ten spots of each face (or of one, where they're alike) and put it at 16 random places in the sheet, all within 3.1 Å of the defect's middle, and relaxed 1 way through, of which 1 had its minima relaxed in DFT. The minima and tops given here were then relaxed in r²SCAN+rVV10, with every atom free and the cell fixed, the tops by a climbing elastic band. The atom was also dropped into the widest channel in r²SCAN+rVV10 itself. The path is the lowest over all those hops, which may be joined through copies by symmetry. Hops that looked far lower than the highest weren't climbed. No path was tried on which the atom stays behind in place of one of the sheet's, so a lower route may exist.", "lab_check": "The barriers are unchecked, as we found no measured one for a metal's passage through a known opening. Against related measurements, mostly on supported sheets or bulk crystals, r²SCAN+rVV10 missed two of our marks. Taking a top under the free atom's energy plus 0.3 eV as passable, it gave 4 of 5 reported outcomes (3 of them inferred with DFT's help), but not the only one that was blocked, Au at bilayer silica. For K on graphene it gave a binding 46% (0.46 eV) stronger, and a height just over 7% lower, than those on graphite, against marks of 25% and 7%. It met our marks on 6 bond lengths in graphene's holes (1.2% off on average; 4 are EXAFS fits of N-doped carbon powders) and on adatoms' sites and magnetism (5 of 6 right, but not Co's site).", "known_errors": "The search can miss a lower path or minimum. A second one, with other random starts and twice the effort, moved 5 of 58 random cases' barriers by over 0.1 eV: one down by 0.4 eV (53%), and four up by 8 to 14%. Another learned potential led DFT to a barrier over 0.1 eV lower in 2 of 27 (by 4 to 5%), and to such a deeper minimum in 1 of 28 (by 7% of its binding). Cells about twice as large moved 10 barriers by 0.05 eV on average (1.5% of their mean, but 45% of the smallest), and their binding energies by up to 7%, though the cases that depend most on the k-mesh weren't among them. In 4 cases VASP, on the same structures, differed by up to 0.02 eV in the barrier (at most 8%) and up to 0.13 eV in the binding energy (29% of that one).", "definitions": "A minimum counts if the guest has pulled none of the sheet's atoms from its place and lies within 3.9 Å of the defect's axis, or else only where no other was found. A landing is the lowest such one that an atom dropped from that side relaxed into, which can lie within the sheet, or at which the proposed paths stopped at over 0.5 Å from the middle on that side, if the way from there has the same top. A barrier is the path's top over that landing, so it leaves out the energy to get away again afterwards. The binding energy is the free atom's and the empty sheet's, less that of the deepest minimum that counts, which needn't lie on the path. A height is over the sheet's middle plane, as that lies about the atom. The solid metal is tetragonal In.", "empty_sheet": {"cell": "B33N35", "unstrained_lattice_constant_A": 2.499, "faces_are_alike": true, "widest_straight_channel_radius_to_the_nuclei_A": 2.3, "buckling_A": 0.0, "cell_moment_muB": {"r²SCAN+rVV10": 0.0, "HSE06+rVV10": 0.0, "rev-vdW-DF2": 0.0, "RPBE": 0.0}, "highest_filled_and_lowest_empty_level_from_the_upper_vacuum_eV": {"r²SCAN+rVV10": [-5.93, -3.62], "HSE06+rVV10": [-6.51, -3.04]}, "about": "This is the lowest form that was found from starts near the plain cut. One whose atoms have hopped to other sites could be lower.", "largest_move_as_the_opening_relaxed_A": 0.48}, "free_atom_moment_muB": {"r²SCAN+rVV10": 1.0, "HSE06+rVV10": 1.0, "rev-vdW-DF2": 1.0, "RPBE": 1.0}, "outcome": "From above the atom relaxes as far as it does from below, so no barrier was found on the way in. What holds it back is the depth of its minimum. In r²SCAN+rVV10 the opening holds the atom 6.0 eV more tightly than the perfect sheet does, so getting away costs more than passing.", "energies": {"barrier_from_above_eV": {"r²SCAN+rVV10": 0.0}, "binding_energy_eV": {"r²SCAN+rVV10": 6.32, "HSE06+rVV10": 6.03, "rev-vdW-DF2": 4.87, "RPBE": 4.07}, "deepest_minimum_over_the_solid_metal_eV": {"r²SCAN+rVV10": -3.67}, "deepest_minimum_over_an_adatom_on_the_perfect_sheet_eV": {"r²SCAN+rVV10": -6.0, "HSE06+rVV10": -5.73, "rev-vdW-DF2": -4.58, "RPBE": -4.18}}, "agreement": {"binding_energy": "The 4 functionals span 2.25 eV (36% of r²SCAN+rVV10's value), and agree on the sign."}, "landing_from_above": {"height_A": -0.01, "nearest_neighbours_A": {"N": [2.22, 2.25, 2.42]}, "guest_hirshfeld_moment_muB": 0.01, "guest_bader_charge_e": 1.63, "largest_move_of_a_sheet_atom_A": 0.65, "cell_moment_muB": {"r²SCAN+rVV10": 1.0, "HSE06+rVV10": 1.0, "rev-vdW-DF2": 1.0, "RPBE": 1.0}, "highest_filled_and_lowest_empty_level_from_the_upper_vacuum_eV": {"r²SCAN+rVV10": [-5.89, -5.55], "HSE06+rVV10": [-6.39, -5.42]}}, "structures": {"about": "Cartesian positions in Å, from r²SCAN+rVV10, of the guest and of 24 of the sheet's atoms about its way.", "cell": [[14.996, 0.0, 0.0], [-7.498, 12.987, 0.0], [0.0, 0.0, 14.0]], "empty": ["B -2.51 2.80 0.00", "N -1.40 1.83 0.00", "B 1.17 -3.57 0.00", "N 2.45 -4.28 0.00", "N 0.89 -2.13 0.00", "N 2.29 0.29 0.00", "B 0.00 2.41 0.00", "N 1.40 1.83 0.00", "N 0.00 4.07 0.00", "B 2.09 -1.20 0.00", "N 3.52 -2.03 0.00", "B 3.68 0.77 0.00", "N 4.93 0.02 0.00", "B 2.51 2.80 0.00", "N 3.78 2.18 0.00", "N -2.45 -4.28 0.00", "N -3.52 -2.03 0.00", "B -3.68 0.77 0.00", "N -2.29 0.29 0.00", "N -3.78 2.18 0.00", "B -1.17 -3.57 0.00", "N 0.00 -4.37 0.00", "B -2.09 -1.20 0.00", "N -0.89 -2.12 0.00"], "landing_from_above": ["In 0.04 -0.40 -0.01", "B -2.49 2.88 0.26", "N -1.20 2.27 0.41", "B 1.23 -3.59 0.26", "N 2.49 -4.33 0.26", "N 1.28 -2.17 0.49", "N 2.43 -0.04 0.09", "B 0.00 2.88 -0.01", "N 1.20 2.27 -0.44", "N 0.00 4.35 -0.01", "B 2.50 -1.46 0.27", "N 3.76 -2.17 0.22", "B 3.66 0.71 -0.03", "N 4.96 0.00 0.03", "B 2.49 2.88 -0.27", "N 3.72 2.15 -0.16", "N -2.49 -4.33 -0.25", "N -3.76 -2.17 -0.20", "B -3.66 0.71 0.03", "N -2.42 -0.04 -0.11", "N -3.72 2.15 0.15", "B -1.23 -3.59 -0.23", "N 0.00 -4.31 0.02", "B -2.50 -1.45 -0.25", "N -1.28 -2.17 -0.48"]}, "run_times": ["relaxation with r²SCAN+rVV10 in our DFT code (2 atoms): 4 s on 8 vCPUs (AMD EPYC).", "starting structures, relaxed by the learned potential PET-MAD-S 1.6 (68 atoms): 63 s on 4 vCPUs (AMD EPYC).", "r²SCAN+rVV10 relaxations in our DFT code, with searches for lower electronic states, 24 runs (68 to 69 atoms): 26 to 419 s each on 16 vCPUs (AMD EPYC, Intel Xeon).", "a search for resting places and paths, by the learned potential PET-MAD-S 1.6 (69 atoms): 160 s on 8 vCPUs (Intel Xeon).", "single points in our DFT code, with searches for lower electronic states, by r²SCAN+rVV10, rev-vdW-DF2, RPBE, 3 runs (1 to 69 atoms): 54 to 274 s each on 16 vCPUs (AMD EPYC).", "HSE06+rVV10 single point in our DFT code, started from r²SCAN+rVV10's, with searches for lower electronic states, 3 runs (1 to 69 atoms): 16 to 37 s each on one H200.", "r²SCAN+rVV10 relaxation of the solid metal in our DFT code (1 atoms): 18 s on 8 vCPUs (AMD EPYC)."]}